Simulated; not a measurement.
{"formula": "InAl2N3", "space_group": "Cmc2_1", "property": "quasiparticle band gap", "method": {"name": "G₀W₀ from r²SCAN, without phonons or spin–orbit coupling, but for the values that name the coupling", "program": "dft", "known_error": "In our tests on 16 semiconductors with heavy atoms, none an oxide, G₀W₀ from r²SCAN missed the measured band gap by 0.2 eV on average without spin–orbit coupling, and by 0.13 with it."}, "notes": ["For the gap with spin–orbit coupling, each band edge is moved as the coupling moves it in r²SCAN.", "Excitons absorb light below this gap: by some tens of meV in a covalent semiconductor, by up to several tenths of an eV in an oxide, and by 1 to 4 eV where molecular ions or separate groups, such as NO₂⁻ or VO₄³⁻, hold them.", "The DFT code gives the quasiparticle levels, and our own scripts extrapolate them in plane waves and k-points and interpolate them onto a denser mesh of k-points.", "Coordinates of k are in the reciprocal axes of the conventional cell."], "caution": "Some of these results are doubtful; see the notes after them.", "values": {"band_gap_eV": 3.91, "gap_type": "direct, or nearly so", "valence_top_at": "Γ", "conduction_bottom_at": "Γ", "least_direct_gap_eV": 3.91, "numerical_error_eV": 0.06, "quasiparticle_weight_at_valence_top": 0.78, "quasiparticle_weight_at_conduction_bottom": 0.82, "gap_between_the_same_states_in_r²SCAN_eV": 2.75, "gap_between_the_same_states_with_bare_exchange_eV": 10.2, "band_gap_with_spin_orbit_eV": 3.91, "least_direct_gap_with_spin_orbit_eV": 3.91}, "structure": {"cell": {"a": 9.76, "b": 5.612, "c": 5.199}, "sites": [["In", "4a", 0, 0.178, 0], ["Al", "8b", 0.1717, 0.3368, 0.4945], ["N", "4a", 0, 0.2014, 0.5799], ["N", "8b", 0.185, 0.3514, 0.13]], "relaxed_in": "r²SCAN", "starting_structure": "a calculated one from the Materials Project"}, "ground_state": {"method": "r²SCAN", "program": "dft", "energy_above_hull_meV_per_atom": 8, "band_gap_eV": 2.75, "magnetic_order": "none"}, "notes_on_the_results": {"notes": ["Other k-points, in another valley or along a flat band, lie so near an edge in energy that whether the gap is direct is too close to tell. Taken at face value, the valence band is 0.04 eV lower at the zone-boundary point k = (0, 0, 0.5) than at Γ.", "On 48 k-points, with the screening and the empty bands cut off at 100 eV, G₀W₀'s gap is an unconverged 3.70 eV. Extrapolating the mesh, from 32 and 48 points, changes that by −0.01 eV. Extrapolating the basis, by runs with harder PAW files and cutoffs of up to 260 eV on a coarser mesh, and by a remainder that is fitted to higher cutoffs in small cells, changes it by +0.22 eV. The numerical error is about ±0.06 eV, mostly from the basis.", "Spin–orbit coupling changes r²SCAN's gap by under 0.02 eV."]}, "run_times": {"this_property": ["G₀W₀@r²SCAN quasiparticle energies with their ground state, 6 runs (12 atoms): from 9 s (6 k-points, 357 bands, 100 eV screening cutoff) to 1.7 min (6 k-points, 1,413 bands, 260 eV screening cutoff) on 4 vCPUs (AMD EPYC), summing to 4.0 min.", "r²SCAN single point with band energies (12 atoms, 72 k-points, bands at 19 k-points): 6 s on 4 vCPUs (Intel Xeon 6975P-C).", "r²SCAN+SOC single point with band energies (12 atoms, 72 k-points, with a search for the band edges over many further k-points): 20 s on 4 vCPUs (Intel Xeon 6975P-C).", "Together these used 18 vCPU-minutes."]}}